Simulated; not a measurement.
{"formula": "RbMnBr3", "space_group": "P6_3cm", "property": "magnetocrystalline anisotropy and orbital moments", "method": {"name": "r²SCAN with spin–orbit coupling, in the projected form, by second variation, without the spins' canting", "program": "dft", "known_error": "On insulators with first-row d³ or high-spin d⁵ ions in our tests, it missed the measured anisotropy by up to 0.35 meV per magnetic atom. On eight of those in the DFT code, second variation missed by up to 0.13 meV, which was half of that crystal's measured value, and gave the wrong sign for one with a tiny anisotropy. r²SCAN has no unique form for spins that can tilt. On 60 random magnets with small cells, in the DFT code but with older PAW data and coarser k-meshes, the spin–orbit part in its multicollinear form, which we trust less, differed from the projected form's by a median of 21%, and had the other sign for 6."}, "notes": ["These values belong to the calculated collinear order, which may well not be the real one, and another order would have others.", "The anisotropy is for 0 K, and includes the dipolar energy. We haven't tested the orbital moments against measurements.", "The remaining notes are on the crystal's structure and ground state.", "In our tests on five chlorides and bromides, the gap in r²SCAN with a U was up to 1.5 eV too narrow.", "r²SCAN+U+rVV10 can choose the wrong magnetic order, or give one to a crystal that really has none."], "caution": "Some of these results are doubtful; see the notes after them.", "structure": {"cell": {"a": 12.806, "c": 6.483}, "sites": [["Rb", "6c", 0.3354, 0, 0], ["Mn", "2a", 0, 0, 0.1787], ["Mn", "4b", "1/3", "2/3", 0.2949], ["Br", "6c", 0.1668, 0, 0.4264], ["Br", "12d", 0.1673, 0.499, 0.5464]], "relaxed_in": "r²SCAN+U+rVV10 (U = 1.7 eV on Mn)", "starting_structure": "a calculated one from the Open Quantum Materials Database"}, "values": {"anisotropy_constant_MJ_per_m3": -0.079, "anisotropy_energy_meV_per_magnetic_atom": -0.076, "easy_plane_at_right_angles_to": "c", "direction_is_clear_of_the_known_error": false, "orbital_moments_μB": {"spins along c": {"Mn1": 0.013, "Mn2": 0.013}, "spins along a": {"Mn1": 0.013, "Mn2": 0.013}}}, "ground_state": {"method": "r²SCAN+U+rVV10", "program": "dft", "energy_above_hull_meV_per_atom": 0, "magnetic_order": "antiferromagnetic"}, "notes_on_the_results": {"notes": ["In the calculated order, spins are opposed in all of the Mn1–Mn1 pairs at 3.24 Å and in all of the Mn2–Mn2 pairs at 3.24 Å. An element's sites are numbered as they come in the structure. The real crystal's pattern can be another.", "Spin–orbit coupling is added to the collinear state by second variation. In r²SCAN the spin moments within atomic spheres are Mn1 ±4.48, Mn2 ±4.48 μB. This calculation leaves out the U, so its moments and gap differ from the ground state's. Without spin–orbit coupling, and on a rough k-mesh, the gap is about 3.3 eV.", "The spins come out lying in the plane at right angles to c. Along c they cost 0.076 meV per magnetic atom more, so K = −0.079 MJ/m³. In our tests on insulators semilocal functionals have missed by as much as this K, so which direction is easiest is in some doubt.", "In meV per magnetic atom, the energy along a less that along c is made of +0.015 from spin–orbit coupling in second variation and −0.091 from the dipolar fields between the atoms (without a sample's shape). Half the change in each element's spin–orbit energy is Rb +0.000, Mn −0.039, Br +0.053. That splits what two elements cause together equally between them, and would add up to the first part if second order were exact.", "Orbital moments are means over a site's atoms, projected on orthogonalised (Löwdin) atomic orbitals, in second variation, and positive where parallel to the atom's spin.", "The elements' parts nearly cancel, so second variation may be far off a self-consistent result.", "The dipolar part is summed over the spin density of the run without spin–orbit coupling. It leaves out each atom's field on itself, taking an atom to be all the points that lie nearest to it. With touching spheres as the atoms, it would be −0.092 meV per magnetic atom, in place of −0.091.", "In its projected form, r²SCAN sees the spin density only along the direction that is being tested, so a tilt of the spins away from that direction has no exchange field. Symmetry lets the spins cant when they lie along some of these directions. The projected form leaves out the energy of that canting, which can exceed the whole anisotropy, and reverse its sign. Second variation in the multicollinear form, which includes canting but can also give an ion a false anisotropy, above all one of spin ½, would make the whole energy along a less that along c −0.075 meV per magnetic atom, in place of −0.076.", "The finest k-mesh has 128 points, with a smearing of 0.05 eV. The directions are compared by their free energies at that smearing. The PAW data and the cutoff, of 528 eV, are the defaults of the DFT code."]}, "run_times": {"this_property": ["r²SCAN single point (30 atoms, 16 k-points, spin-polarised): 18 s on 8 vCPUs (Intel Xeon).", "NumPy and SciPy, dipolar sum over the spin density: 33 s on 8 vCPUs (Intel Xeon).", "r²SCAN single point with force-theorem magnetic anisotropy, continued from the converged state, 3 runs (30 atoms, 16 k-points, spin-polarised): from 57 s to 4.5 min (128-point k-mesh for the non-self-consistent bands) on 8 vCPUs (Intel Xeon), summing to 7.9 min.", "Together these used 70 vCPU-minutes."]}}